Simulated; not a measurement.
{"formula": "Ba2OSe", "space_group": "Pmn2_1", "property": "point defect", "of": {"defect": "Cl on O's site"}, "method": {"name": "HSE06 supercell at one k-point, with the atoms held where r²SCAN+rVV10 left them after a search in PBEsol, and corrected for its size", "program": "VASP 6.6.1, with our DFT code for the band gap and the permittivities, and pydefect 0.10.1 for the correction"}, "notes": ["Charges from +1 to −1 were calculated, in a supercell of 48 atoms whose images lie 10.7 Å apart. There, at one mean-value k-point, away from Γ, VASP relaxed ten defect structures with PBEsol, and then, with r²SCAN+rVV10, the best at each charge that the defect held. A relaxation stops, often at its first step in the second functional, once it is predicted to gain under 4 meV more in the first or 8 meV in the second, and that gain is counted. One that runs out of steps may have up to 50 meV left. The size correction (after Kumagai and Oba) uses a static permittivity of 13 to 22 by axis.", "Only the nearest neighbours are listed, so longer bonds may be left out.", "The remaining notes are on the crystal's structure and ground state.", "The gap in r²SCAN+rVV10 is typically 20 to 30% too narrow, by our tests."], "caution": "Some of these results are doubtful; see the notes after them.", "structure": {"cell": {"a": 4.107, "b": 8.483, "c": 6.553}, "sites": [["Ba", "2a", 0, 0.07, 0], ["Ba", "2a", 0, 0.6508, 0.0856], ["O", "2a", 0, 0.1251, 0.6207], ["Se", "2a", 0, 0.6479, 0.5933]], "relaxed_in": "r²SCAN+rVV10", "starting_structure": "a calculated one from the Open Quantum Materials Database"}, "values": {"host_band_gap_eV": 2.9, "stable_charges": [1, 0], "transition_levels": [{"charges": "+1/0", "above_valence_band_eV": 2.88, "below_conduction_band_eV": 0.02, "kind": "shallow donor"}]}, "ground_state": {"method": "r²SCAN+rVV10", "program": "our DFT code", "energy_above_hull_meV_per_atom": 104, "magnetic_order": "none"}, "notes_on_the_results": {"notes": ["VASP then ran HSE06 on two of the defect's structures and on the perfect cell, with the atoms held. Those are the states that were stable in r²SCAN or might become so, and the hybrid hasn't tested any other charge. The valence-band top is the perfect cell's highest level, moved by r²SCAN's step from its k-point to the true top, and the gap of 2.9 eV is HSE06's by our DFT code.", "As the Fermi level rises through the gap, the defect's charge goes from +1 to 0. (+1/0) is shallow: no deeper state of its electron was found, and a hydrogen-like model with a calculated band mass of 0.45 free-electron masses binds it by roughly 0.022 eV. No negative state was found to be stable in the gap.", "Counting from the valence-band top, the study from r²SCAN+rVV10's energies, in the same gap, has (+1/0) shallow, about 0.022 eV from the conduction-band bottom by a hydrogen-like model.", "At a charge of +1, it has 5 Ba at 3.05 to 3.09 Å, where O had 5 Ba at 2.53 to 2.81 Å.", "In HSE06 some of the charge is in a band at a charge of 0, so that state is left out.", "At a charge of −1 the extra electrons spread widely from each of the search's usual starting structures that settled in PBEsol, whose conduction band lies too low. So four distorted starting structures were relaxed again at a k-point where that band lies 0.37 eV higher. None gave a settled structure with those electrons localised in the gap. A DX centre isn't ruled out.", "These further numbers aren't settled. A state at a charge of 0 isn't counted, since some of the charge is in a band. If it is counted, then by HSE06's own states, at +1 and 0, (+1/0) lies 0.01 eV below the conduction-band bottom. The energy of so spread an electron depends on the cell. At its one k-point, the perfect crystal's lowest empty level lies 0.32 eV above the conduction-band bottom, and the electron gains up to 0.10 eV by exchange with itself.", "A shallow level's depth isn't the hybrid's own, since the model takes its mass and permittivity from the study in r²SCAN. HSE06 often makes so wide a gap too narrow, by a few tenths of an eV or, in the widest, by over 2 eV, so levels may lie further from one edge or both than is given, and one just inside the true gap may be missed.", "The remaining notes are on the crystal's structure and ground state.", "Another structure of this formula, one built by analogy with a form of Ba₂OTe, in space group P4/nmm, lies 75 meV per atom below the crystal."], "on_the_method": {"known_error": "Twenty donors' levels were 0.13 eV from measured ones on average, but the eight deeper than 0.1 eV were 0.3 off and the worst 1.2."}}, "run_times": {"this_property": ["Our DFT code, r²SCAN single point, 2 runs (8 atoms): 15 s (54 k-points) and 27 s (168 k-points) on 4 vCPUs (Intel Xeon).", "Our DFT code, r²SCAN single point with band energies, 3 runs (8 atoms): from 15 s (54 k-points, bands at 4 k-points) to 45 s (54 k-points, bands at 84 k-points) on 4 vCPUs (Intel Xeon), summing to 77 s.", "Our DFT code, HSE06 single point with band energies (8 atoms, 54 k-points, bands at 4 k-points): 80 s on 16 vCPUs (Intel Xeon).", "Our DFT code, r²SCAN DFPT Γ-point phonons, permittivity and Born charges with their ground state (8 atoms, 72 k-points, further k-points of its own for the field's response): 55 s on 16 vCPUs (Intel Xeon).", "pydefect, finite-size charge corrections, 10 runs: 2 s each on 4 vCPUs, summing to 20 s.", "Its runs, timed or not, include those on the perfect crystal, and the semilocal search for the defect's structures."]}}